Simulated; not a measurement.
{"formula": "Li3Pa3Se8", "space_group": "R-3m", "property": "magnetic ground state among collinear orders", "method": {"name": "r²SCAN+rVV10", "program": "dft", "known_error": "On compounds of Ce, Yb and the actinides in our tests, it told rightly whether a magnet has a net moment or is an antiferromagnet in 29 of 41, and gave moments to 30 of 43 that have no magnetic order. Its competing phases and elements may have used any of our builds. Put on one zero, their energies agreed within 0.13 meV per atom in nine of ten, but about one magnetic run in fifty ended in another state."}, "notes": ["The moments are spins alone, and a site's is that within a sphere whose radius is about 0.4 of its atom's shortest bond.", "The values with spin–orbit coupling rest on a further run, with no atom moved and the spins started along c. All the others leave it out.", "The polarisation is averaged over about 0.1 eV.", "Few compounds of Pa have been made, so a missing competing phase is likelier than usual.", "A partly filled 5f shell has several states in r²SCAN, and a calculation can end in one that is up to 0.1 eV per atom above the lowest, with another gap and another ranking of the magnetic orders.", "The moments on protactinium are the spins alone, without the orbital moment, which opposes the spin and is usually as large or larger. The real moments on protactinium, and their order, may be quite different, or they may vanish.", "r²SCAN+rVV10 can give a metal moments that are too large, or that the real one lacks, and can choose the wrong order."], "caution": "Some of these results are doubtful; see the notes after them.", "structure": {"cell": {"a": 8.358, "c": 18.944}, "sites": [["Li", "3a", 0, 0, 0], ["Li", "6c", 0, 0, 0.3914], ["Pa", "9d", 0.5, 0, 0.5], ["Se", "6c", 0, 0, 0.2499], ["Se", "18h", 0.1575, 0.8425, 0.0859]], "relaxed_in": "r²SCAN+rVV10", "starting_structure": "a calculated one from the Alexandria database"}, "values": {"magnetic_order": "ferromagnetic", "kind_of_order_is_decided_in_this_method": false, "net_moment_μB_per_formula_unit": 2.0, "magnetisation_T": 0.061, "site_moments_μB": {"Pa": [0.85, 0.53]}, "spin_polarisation_at_fermi_level_percent": 100, "whole_band_gap_of_the_insulating_spin_eV": 2.05, "with_spin_orbit": {"sizes_of_spin_moments_μB": {"Pa": {"from": 0.51, "to": 0.66}}, "net_spin_moment_μB_per_formula_unit": 1.75}, "without_it_on_the_same_k_points": {"sizes_of_spin_moments_μB": {"Pa": {"from": 0.54, "to": 0.84}}, "net_spin_moment_μB_per_formula_unit": 2.0}, "list_of_orders": [{"order": "parallel spins", "energy_meV_per_magnetic_atom": 0}, {"order": "spins opposed in 1/3 of the Pa–Pa pairs at 4.19 Å, 2/3 at 6.75 Å and 2/3 at 7.25 Å", "energy_meV_per_magnetic_atom": 0.4}, {"order": "spins opposed in none of the Pa–Pa pairs at 4.19 Å, all at 6.75 Å and none at 7.25 Å", "energy_meV_per_magnetic_atom": 0.4}, {"order": "spins opposed in 2/3 of the Pa–Pa pairs at 4.19 Å, 1/3 at 6.75 Å and 2/3 at 7.25 Å", "energy_meV_per_magnetic_atom": 4.1}]}, "ground_state": {"method": "r²SCAN+rVV10", "program": "dft", "energy_above_hull_meV_per_atom": 62}, "notes_on_the_results": {"notes": ["By their coarse meshes of k-points, the list's energies can be several meV off.", "The magnetic order is undecided, since the lowest states are too close to rank with confidence. One of them has opposed spins and no net moment, and the values are for another.", "This is the lowest state found from eight collinear starts. The list's distances and energies, per Pa, are from rougher runs with fewer k-points, on the structure to which parallel spins first relaxed. With the two compared states relaxed and with the full k-points, the best other state lies 1.8 meV per Pa higher. The list leaves out further states, from +9.0 up.", "Parallel spins gain 10.0 meV per Pa by a distortion that changes the crystal's symmetry, to which an opposed order led, and the comparison allows for that. Much of that gain may come from another filling of the f orbitals, and not from the atoms' moves.", "A distortion to a lower symmetry strains the crystal by up to 1.1% and shifts atoms by up to 0.04 Å, which is averaged out in the structure that is given. Before that averaging, 2/3 of Pa has 6 Se (2 at 2.79, 2 at 2.80 and 2 at 2.88 Å) and 1/3 has 6 Se (4 at 2.83 and 2 at 2.90 Å).", "It is a half-metal, with its gap in the minority spin. r²SCAN puts the filled 5f levels of protactinium too high and the empty ones too low, which can close a gap, and then makes its magnetic order and spin polarisation unreliable.", "Spin–orbit coupling takes the ground state's density of states at the Fermi level from 0.27 to 0.65 per eV per atom. So large a change may come from a sharp peak, and is then unreliable."]}}